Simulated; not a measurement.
{"formula": "LaRh2Ge2", "space_group": "I4/mmm", "property": "phonon-limited electrical resistivity", "method": {"name": "Harmonic phonons and their coupling to the electrons by linear response in r²SCAN, without spin–orbit coupling, and then the Boltzmann equation, whose result our own script scales to the converged plasma energy", "program": "dft", "known_error": "In our tests it gave 0.35 to 1.6 times the measured resistivities of 37 compounds, and typically 0.85 times."}, "notes": ["The mesh of phonons stands for a supercell 12 Å wide. The electrons' smearing of 0.4 eV, with which the phonons were calculated, can hide a weak charge-density wave. For the sums over the Fermi surface, the phonons and their coupling were interpolated onto a much denser mesh.", "The resistivity that is given without an axis is the inverse of the conductivity's mean over directions, the mean free path is a mean too, and the plasma energy a root mean square.", "In our tests on 20 superconductors, λ in r²SCAN was typically 1.5 times the value inferred from experiment."], "caution": "Some of these results are doubtful; see the notes after them.", "structure": {"cell": {"a": 4.19, "c": 10.648}, "sites": [["La", "2a", 0, 0, 0], ["Rh", "4d", 0, 0.5, 0.25], ["Ge", "4e", 0, 0, 0.3714]], "relaxed_in": "r²SCAN", "starting_structure": "a calculated one from the Materials Project"}, "values": {"resistivity_300K_microohm_cm": 22, "resistivity_by_axis_300K_microohm_cm": {"a": 34, "c": 13}, "resistivity_rise_300K_percent_per_K": 0.36, "resistivity_77K_microohm_cm": 3.7, "resistivity_of_8nm_wire_along_best_of_three_axes_300K_microohm_cm": 21, "current_weighted_mean_free_path_300K_nm": 8.5, "drude_lifetime_300K_fs": 14, "electronic_thermal_conductivity_by_wiedemann_franz_300K_W_per_m_K": 33, "plasma_energy_eV": 4.0, "plasma_energy_by_axis_eV": {"a": 3.2, "c": 5.3}, "root_mean_square_fermi_speed_1e6_m_per_s": 0.52, "states_of_both_spins_at_fermi_level_per_eV_per_atom": 0.43, "electron_phonon_coupling_lambda": 0.3, "transport_electron_phonon_coupling": 0.31, "phonon_energy_below_which_half_of_the_transport_coupling_lies_meV": 14, "phonon_energy_below_which_half_of_the_resistivity_at_77K_lies_meV": 13}, "ground_state": {"method": "r²SCAN", "program": "dft", "energy_above_hull_meV_per_atom": 0, "magnetic_order": "none"}, "notes_on_the_results": {"notes": ["The density of states is averaged over much less than 0.1 eV, and a mean over that range differs from it.", "In μΩ cm, the resistivity is 1207 times the transport coupling, λ_tr, over the square of the plasma energy in eV, times 0.96 for how fully 300 K excites the phonons, and times 1.01 for the rest: the current favours the states that scatter least, and the bands change within kT of the Fermi level. The rise with temperature and the value at 77 K are by Ziman's formula, which at 77 K lay 10 to 80% above the full Boltzmann equation in our tests.", "The wire is a square one along c, the best of three directions at right angles, whose walls scatter every electron diffusely. Wires in other directions may differ: in our two tests on cubic metals, they gave up to 7% more in NiAl, and about twice as much in ReO₃.", "The mean free path isn't scaled to the converged plasma energy, and its convergence with the mesh for the Fermi surface wasn't checked. With an eighth of the points on the mesh for the Fermi surface, the resistivity comes out 1% higher, and changes by up to 2% along single directions, and the wire's differs by under 1%. The full mesh's density of states is within 3% of the converged one. The phonons' own mesh wasn't refined. At q = (0.5, 0, 0.5) in the reciprocal axes of the cell that is given, where a distortion would double the primitive cell, the phonons are merely interpolated, so an instability there could be missed.", "The remaining notes are on the crystal's structure and ground state.", "Learned potentials relaxed some other structures of this formula and put them higher, and DFT didn't calculate them, so one may still be lower."]}, "run_times": {"this_property": ["r²SCAN single point, 2 runs (5 atoms): 4 s (128 k-points) and 10 s (972 k-points) on 4 vCPUs (Intel Xeon).", "r²SCAN relaxation (5 atoms, 400 k-points, 4 steps): 12 s on 4 vCPUs (AMD EPYC).", "r²SCAN DFPT electron–phonon coupling with its ground state, Boltzmann resistivity and Eliashberg equations (5 atoms, 432 k-points, 16-point q-mesh, 8,192-point fine k- and q-mesh): 30 min on 16 vCPUs (AMD EPYC).", "Together these used 8.1 vCPU-hours."]}}